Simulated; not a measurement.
{"formula": "ZrSi2", "space_group": "P6_222", "property": "optical response and colour of a metal", "method": {"name": "r²SCAN", "program": "dft", "known_error": "In our tests on 21 metals, its reflectance near 633 nm missed the measured one by 4 percentage points in the median, but by 19 to 28 in copper, TiN and AuAl₂, and in an earlier test by 38 in VN."}, "notes": ["The spectrum is that of independent particles, without local fields or spin–orbit coupling. The free electrons' damping isn't calculated, but taken as 0.1 eV. The transitions between bands are smeared by 0.1 eV, and their lifetimes, which would smooth peaks and dips, are left out.", "A reflectance is a flat surface's at normal incidence, and the colour is that of its mirror reflection in daylight. They and ε are means over polarisations. The film is free-standing and has that mean ε, and the sunlight is AM1.5G. The sphere is far smaller than the wavelength, and a value for a range is a mean over photon energy. The dip is the lowest clear local minimum from 390 to 750 nm, and its place is only rough.", "The lowest plasmon is taken as the first energy at which ε₁ rises through zero with an ε₂ under 2, or under 5 if that zero is sharp. The strongest peak of energy loss can lie far higher. Over 8 eV ε₁ often grazes zero, so the plasmon can be many eV wide, and another zero could have counted. Its energy hasn't been tested against measurement."], "structure": {"cell": {"a": 5.003, "c": 6.902}, "sites": [["Zr", "3c", 0.5, 0, 0], ["Si", "6i", 0.1567, 0.3134, 0]], "relaxed_in": "r²SCAN", "starting_structure": "a calculated one from the Alexandria database"}, "values": {"unscreened_plasma_energy_of_free_electrons_eV": 4.79, "least_unscreened_plasma_energy_over_polarisations_eV": 4.22, "polarisation_of_plasmon_and_onset": "across c", "lowest_plasmon_eV": 18.28, "interband_onset_eV": null, "reflectance_percent": {"450 nm": 51, "550 nm": 53, "633 nm": 52, "650 nm": 52}, "permittivity_at_633_nm": {"ε1": 7.3, "ε2": 23}, "dip_in_reflectance": {"wavelength_nm": 470, "reflectance_percent": 50}, "interband_ε2": {"0.5 eV": 44, "0.75 eV": 29, "1 eV": 24, "1.25 eV": 21, "1.5 eV": 22, "2 eV": 22, "3 eV": 21, "5 eV": 16}, "colour_CIELAB": {"L*": 78, "a*": -1, "b*": 1, "C*": 2}, "sunlight_absorbed_by_an_opaque_piece_percent": 44, "daylight_through_a_10_nm_film_percent": 19, "width_of_hyperbolic_range_eV": 0.0, "absorption_of_a_small_sphere_in_water_um2_per_um3": {"400 to 700 nm": 10, "700 to 1350 nm": 5.5}, "mean_interband_ε2_from_800_to_2500_nm": 26}, "ground_state": {"method": "r²SCAN", "program": "dft", "energy_above_hull_meV_per_atom": 169, "magnetic_order": "none"}, "notes_on_the_results": {"notes": ["The free electrons' plasma energy is 4.79 eV (5.1 across c and 4.2 along c). The plasmon is given for light polarised across c, where the crystal conducts best. That polarisation's ε₁ first rises through zero at 1.22 eV, but with an ε₂ of 22 that is too damped to count as a plasmon. The lowest zero that is sharp, or has little loss, is the plasmon at 18.28 eV.", "For light polarised across c, the ε₂ of the transitions between bands is already over 1 at 0.3 eV, the lowest energy that is looked at, so no onset is given. A clear window, in which it stays under 1 just above the plasmon, is looked for only where the plasmon lies under 5 eV.", "At 633 nm, depending on the polarisation, it reflects 54% across c and 47% along c, a contrast of 7 points.", "The absorption of a small sphere of it in water has no strong, clear peak between 0.5 and 5 eV, but rises to 34 μm² per μm³ by 5 eV. The sphere's plasmon needs ε₁ near −3.5 and a small ε₂.", "From 4.09 eV to 4.88 eV, ε₁ is negative for one polarisation and positive for another, and that is the widest of several such stretches. But to count as hyperbolic it has to be larger in size than ε₂ in both, and no such range is 0.05 eV wide. Within that stretch it comes nearest at 4.52 eV, where ε is 2.3 + 14i across c and −5.2 + 20i along c.", "The remaining notes are on the crystal's structure and ground state.", "The crystal lies 169 meV per atom above another structure of this formula, a measured one (COD 1532424) in space group Cmcm."]}, "run_times": {"this_property": ["r²SCAN single point with independent-particle optics (9 atoms, 567 k-points, 92 bands, k·p interpolation between the k-points): 48 s on 4 vCPUs (AMD EPYC)."]}}